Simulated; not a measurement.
{"subject": "Diffusion of one W adatom on Cu(100) with a quarter monolayer of I", "series": ["Adatoms on Cu(100) with a quarter monolayer of I, in which the adatom changes", "W adatoms on Cu(100), with a quarter monolayer of an adsorbate, in which the adsorbate changes"], "substrate": "The cell has Cu₈₀I₄ and one adatom, in 10.07 × 10.07 Å at 90°, and is 24.6 Å high. It was cut from the fcc crystal (a = 3.561 Å in r²SCAN+rVV10), with close-packed rows along x, and its lowest 32 atoms are held. The added element's arrangement is a chosen model, p(2×2) and begun in the fourfold hollows, and wasn't compared with others, such as mixed, clustered or misfitted ones. The clean slab was relaxed in each semilocal method, also from one random shake, which found nothing lower by over 0.02 eV. No other reconstruction was tried, whatever the real face does.", "method": {"r²SCAN+rVV10": "Plane-wave PAW in the DFT code, with a cutoff of 450 eV (the middle of a smooth one), 3 × 3 k-points centred on Γ, Gaussian smearing of 0.15 eV extrapolated to zero, and a dipole correction. Spin is collinear, with a free moment. Each site and saddle is converged to 0.03 eV/Å on DFT's own forces, and each saddle's DFT curvature along its path is negative or nearly zero, unless a doubt says otherwise. Forces had an SCF tolerance of 1e-6 eV an atom, which is looser than the default. Each energy had the default, and the program's search for lower electronic states.", "PBEsol": "Converged in the same way at its own lattice constant (+0.1%), with a cutoff of 420 eV. Its points began at r²SCAN+rVV10's, and it had no search of its own for other sites or paths.", "RPBE": "Converged in the same way at its own lattice constant (+3.2%), with a cutoff of 420 eV. r²SCAN+rVV10's points didn't give its barriers, so it had a search of its own, from those paths.", "search": "The learned potential PET-MAD-S v1.6.0, corrected to this case's 32 r²SCAN+rVV10 points, proposed the structures. From 10 unlike places it found 4 sites and traced 3 paths between sites. Exchange with the surface's atoms isn't covered. Every energy here is DFT's, but which sites a saddle joins, and the stability of each point in other directions, rest on that corrected potential.", "left_out": "The energies have no zero-point or thermal part, and no spin–orbit coupling. The cell is neutral, and the surface has no defects but those named."}, "known_errors": ["No measurement on a strained, capped, alloyed or partly covered metal was compared. Against 87 measured barriers on flat faces, mostly of metals, r²SCAN+rVV10's median error is 26% (0.08 eV), more often too high than too low, which misses our mark of 20%. Between cases that share an adatom or a substrate and differ by over 0.1 eV, it has the right order in 169 of 186 pairs, with a mean error of 47% of the mean difference. The measurements have errors too, and those of different laboratories sometimes differ severalfold. On the 67 that all three have, the median errors are 25% in r²SCAN+rVV10, 26% in PBEsol and 19% in RPBE.", "Against 26 measured adsorption energies of metal atoms, nearly all on metals, r²SCAN+rVV10's median error is 26% (0.53 eV; always guessing the measured median gives 15%), and it binds too strongly in 21. That misses our mark of 10%.", "A harder search from other starts, begun on another potential, was made for 24 random cases of this sort. It changed none of 31 barriers by over 0.03 eV, and 2 more had a value in only one of the searches. Rearranged structures are only met by chance, and it met one over 0.1 eV below the usual search's lowest in 1 of those cases. In one its lowest site was 1.6 eV (20%) higher.", "In 15 random cases on flat metals, two more layers with a finer k-mesh and more vacuum changed barriers by a mean of 0.01 eV (2% of their mean size) and at most 0.03 eV, and adsorption energies by a mean of 0.04 eV (1% or less of their mean size) and at most 0.14 eV. In 1 case the larger cell gave no barrier. In one more the two cells' lowest sites were unlike structures, 2.8 eV apart.", "In 11 random cases on flat metals, a wider cell changed barriers by a mean of 0.01 eV (3% of their mean size) and at most 0.07 eV, and adsorption energies by a mean of 0.04 eV (1% of their mean size) and at most 0.11 eV. In one more the two cells' lowest sites were unlike structures, 1.1 eV apart."], "meanings": "An adsorption energy is from the clean slab and the free atom, and is negative where the atom binds. A barrier for hopping is the highest saddle on the lowest route that was found from the adatom's lowest site to a copy of it, less that site's energy. A structure counts as rearranged, and not as a site, if an atom of the slab has left its place, or if the adatom lies over 2 Å below where it would touch the slab from above (by covalent radii). The capping I isn't counted in that height, so a site may lie between the caps or under them. At a site the I may have moved to the next hollow, but not off the slab.", "doubts": ["Some of these results are doubtful; see the notes after them."], "energies_eV": {"barrier for hopping, in the easiest direction": {"r²SCAN+rVV10": 0.63, "PBEsol": 0.882, "RPBE": 0.502}, "adsorption energy": {"r²SCAN+rVV10": -4.106, "PBEsol": -4.943, "RPBE": -3.73}}, "agreement_between_methods": ["The barrier for hopping spans 0.380 eV among these 3 methods, or 57% of their mean size.", "The adsorption energy spans 1.213 eV among these 3 methods, or 28% of their mean size.", "They agree on the sign of each energy that more than one of them gives."], "routes_in_r²SCAN+rVV10": {"barrier for hopping, in the easiest direction": "Routes of this height span the whole plane. On the corrected potential one of them has 4 moves, of 0.0, 2.5, 2.5 and 0.0 Å, and advances by (5.0, 0.0) Å. A move of under 0.3 Å is the surface's own rearrangement, such as a dimer's flip."}, "sites_and_saddles_in_r²SCAN+rVV10": {"lowest site": {"nearest_neighbours_A": "3 Cu at 2.64, 1 Cu at 2.65, 4 I at 2.83", "height_over_the_clean_slab's_outermost_atom_A": -0.12, "most_displaced_atom_of_the_slab": "I, by 0.93 Å, with its neighbours 1 Cu at 2.65, 1 W at 2.83, 1 Cu at 2.88 Å", "adatom's_Bader_charge_e": 0.85, "adatom's_Hirshfeld_moment_muB": 2.03, "cell's_moment_muB": 2.41, "change_in_the_work_function_eV": -0.08, "atoms_around_the_adatom_A": "W 0.00 0.00 0.00; Cu -1.27 -1.25 -1.95; Cu 1.25 -1.27 -1.95; Cu 1.27 1.25 -1.95; Cu -1.25 1.28 -1.95; I -1.73 -2.19 0.49; I -2.19 1.73 0.49; I 1.73 2.19 0.49; I 2.19 -1.73 0.49; Cu 0.00 0.00 -3.68"}, "saddle of the hop": {"energy_over_the_lowest_site_eV": 0.63, "nearest_neighbours_A": "1 Cu at 2.32, 2 I at 2.67", "height_over_the_clean_slab's_outermost_atom_A": -0.1, "most_displaced_atom_of_the_slab": "I, by 1.78 Å, with its neighbours 1 W at 2.67, 1 Cu at 2.69 Å", "adatom's_Bader_charge_e": 0.73, "adatom's_Hirshfeld_moment_muB": 2.51, "cell's_moment_muB": 2.76, "change_in_the_work_function_eV": -0.09, "adatom's_rough_share_of_the_motion_along_the_path": 0.88, "atoms_around_the_adatom_A": "W 0.00 0.00 0.00; Cu 0.03 -0.22 -2.31; I -2.50 -0.41 0.83; I 2.51 -0.42 0.82; Cu 0.01 2.17 -1.81; Cu -2.43 -0.20 -1.85; Cu 2.49 -0.19 -1.85; Cu 0.02 -2.63 -1.95; I 1.26 3.68 0.15; Cu -2.48 2.32 -1.89; Cu 2.54 2.34 -1.90; Cu -1.29 1.13 -3.72; Cu 1.34 1.12 -3.75; Cu -2.49 -2.70 -1.96; Cu 2.55 -2.70 -1.96"}, "other site 1": {"energy_over_the_lowest_site_eV": 0.1, "nearest_neighbours_A": "1 Cu at 2.53, 1 Cu at 2.54, 1 Cu at 2.57, 1 Cu at 2.58, 2 I at 2.73", "height_over_the_clean_slab's_outermost_atom_A": -0.26, "most_displaced_atom_of_the_slab": "I, by 0.94 Å, with its neighbours 1 W at 2.73, 1 Cu at 2.87, 1 Cu at 2.93 Å", "adatom's_Bader_charge_e": 0.64, "adatom's_Hirshfeld_moment_muB": 2.33, "cell's_moment_muB": 2.7, "change_in_the_work_function_eV": -0.07, "atoms_around_the_adatom_A": "W 0.00 0.00 0.00; Cu 1.22 1.28 -1.81; Cu -1.24 -1.27 -1.81; Cu 1.26 -1.31 -1.81; Cu -1.29 1.32 -1.80; I 2.49 -0.77 0.80; I -2.49 0.77 0.79; Cu -0.02 0.00 -3.56"}}, "in_the_other_searches": {"RPBE": {"lowest site": {"nearest_neighbours_A": "4 Cu at 2.70, 4 I at 2.84", "size_of_the_adatom's_moment_muB": 1.78}, "saddle of the easiest hop": {"nearest_neighbours_A": "1 Cu at 2.37, 1 I at 2.67, 1 I at 2.68", "size_of_the_adatom's_moment_muB": 2.33}}}, "clean_surface": {"work_function_eV": {"r²SCAN+rVV10": 4.48, "PBEsol": 4.35, "RPBE": 4.41}}, "free_atom": {"moment_muB": {"r²SCAN+rVV10": 6.0, "PBEsol": 6.0, "RPBE": 6.0}, "note": "Each is that method's lowest state, while the real atom has 4 unpaired electrons (by ASE's table)."}, "notes_on_the_results": {"doubts": ["The search in RPBE ended with a site or path that DFT hadn't converged and that might change a barrier.", "RPBE converged on a lower saddle than the one given, which the search's last paths don't include, so it may have missed a lower route.", "RPBE converged on a lower minimum than the one given, which the search's last paths don't include, so it may have missed a lower site.", "In RPBE a path between sites that is lower than the hop leads down into a rearranged structure, on the corrected potential. It wasn't counted as a hop, so the atom may well sink or react before it hops, and no rates are given."]}, "run_times": ["r²SCAN+rVV10 relaxation of a bulk metal in the DFT code (1 atoms): 8 s on 8 vCPUs (AMD EPYC).", "r²SCAN+rVV10 relaxation of a clean slab (84 atoms): 448 s on 16 vCPUs (AMD EPYC).", "search for sites and paths on the learned potential PET-MAD-S v1.6.0 (85 atoms): 310 s on 8 vCPUs (Intel Xeon).", "r²SCAN+rVV10 single points that steer the search in the DFT code, 8 runs (85 atoms): 123 to 316 s each on 16 vCPUs (AMD EPYC, AMD EPYC 9755, Intel Xeon, Intel Xeon 6975P-C).", "search for sites and paths on the learned potential PET-MAD-S v1.6.0, corrected to the DFT points so far, 5 runs (85 atoms): 323 to 1,471 s each on 8 vCPUs (AMD EPYC, Intel Xeon).", "r²SCAN+rVV10 points that settle a minimum, and its search for lower states, in the DFT code, 4 runs (85 atoms): 366 to 1,918 s each on 16 vCPUs (AMD EPYC, AMD EPYC 9755, Intel Xeon).", "r²SCAN+rVV10 points that settle a saddle, and its search for lower states, in the DFT code (85 atoms): 1,607 s on 16 vCPUs (Intel Xeon).", "r²SCAN+rVV10 single point of a clean slab, with the search for lower states, in the DFT code (84 atoms): 641 s on 16 vCPUs (AMD EPYC).", "r²SCAN+rVV10 states of a free atom in the DFT code (1 atoms): 31 s on 8 vCPUs (AMD EPYC).", "r²SCAN+rVV10 single points for the adatom's vibrations in the DFT code, 2 runs (85 atoms): 583 to 1,657 s each on 16 vCPUs (AMD EPYC, Intel Xeon).", "PBEsol relaxation of a bulk metal in the DFT code (1 atoms): 7 s on 8 vCPUs (AMD EPYC).", "PBEsol relaxation of a clean slab, 2 runs (84 atoms): 28 to 362 s each on 16 vCPUs (AMD EPYC).", "PBEsol single point of a clean slab, with the search for lower states, in the DFT code (84 atoms): 320 s on 16 vCPUs (AMD EPYC).", "PBEsol states of a free atom in the DFT code (1 atoms): 13 s on 8 vCPUs (AMD EPYC).", "PBEsol points that settle a minimum, and its search for lower states, in the DFT code, 2 runs (85 atoms): 587 to 1,511 s each on 16 vCPUs (Intel Xeon, Intel Xeon 6975P-C).", "PBEsol points that settle a saddle, and its search for lower states, in the DFT code (85 atoms): 691 s on 16 vCPUs (AMD EPYC).", "RPBE relaxation of a bulk metal in the DFT code (1 atoms): 6 s on 8 vCPUs (AMD EPYC).", "RPBE relaxation of a clean slab, 2 runs (84 atoms): 30 to 479 s each on 16 vCPUs (AMD EPYC).", "RPBE single point of a clean slab, with the search for lower states, in the DFT code (84 atoms): 320 s on 16 vCPUs (AMD EPYC).", "RPBE states of a free atom in the DFT code (1 atoms): 13 s on 8 vCPUs (AMD EPYC).", "RPBE points that settle a minimum, and its search for lower states, in the DFT code, 15 runs (85 atoms): 422 to 2,673 s each on 16 vCPUs (AMD EPYC, AMD EPYC 9755, Intel Xeon).", "RPBE points that settle a saddle, and its search for lower states, in the DFT code, 7 runs (85 atoms): 312 to 1,267 s each on 16 vCPUs (AMD EPYC, AMD EPYC 9755, Intel Xeon, Intel Xeon 6975P-C).", "RPBE single points that steer the search in the DFT code, 17 runs (85 atoms): 80 to 626 s each on 16 vCPUs (AMD EPYC, AMD EPYC 9755, Intel Xeon, Intel Xeon Platinum 8488C).", "search for sites and paths on the learned potential PET-OMat-S v1.0.0, corrected to the DFT points so far, 10 runs (85 atoms): 852 to 1,419 s each on 8 vCPUs (AMD EPYC, Intel Xeon).", "search for sites and paths on the learned potential PET-OMat-S v1.0.0, corrected to the DFT points so far, 2 runs (85 atoms): 424 to 517 s each on 16 vCPUs (Intel Xeon)."]}